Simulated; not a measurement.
{"formula": "SbS2", "space_group": "C2/m", "property": "surface energy and band edges", "of": {"face": "(0 0 1)", "terminations": ["S, with Sb at 0.57 Å beneath it as cut", "S, with Sb at 0.66 Å beneath it as cut"]}, "method": {"name": "r²SCAN+rVV10 on a slab, with HSE06 for the band edges that are marked so", "program": "dft", "known_error": "In our tests on ten faces, ionisation energies were on average 0.4 eV off in HSE06 and 0.8 in r²SCAN, and up to 1.1 and 1.7 too low (MgO), and seven faces' affinities 0.3 and 0.4 eV off on average, and up to 0.9 and 1.2; the surface energy is untested."}, "notes": ["Layers, chains or molecules can stay where the learned potential left them, with forces under the limit, so the outer atoms' moves are unsure.", "The cut breaks no bond between nearest neighbours.", "The slab's two sides differ, so its energy and stress are their means, and any pair of numbers is in the order of the terminations.", "The slab is bare and stoichiometric. A learned potential (PET-OMat) chose its cut and starting positions, from which r²SCAN+rVV10 relaxed it, with its middle held. A reconstruction may have been missed.", "The values leave out spin–orbit coupling.", "The remaining notes are on the crystal's structure and ground state.", "The gap in r²SCAN+rVV10 is typically 20 to 30% too narrow, by our tests."], "values": {"mean_surface_energy_J_per_m2": 0.21, "cleavage_energy_meV_per_A2": 26.0, "ionisation_energy_eV": [5.22, 5.3], "electron_affinity_eV": [3.92, 4.0], "ionisation_energy_hse06_eV": [5.43, 5.53], "electron_affinity_hse06_eV": [3.71, 3.81], "mean_tensile_surface_stress_averaged_over_directions_N_per_m": 0.4, "outer_atoms_move_out_from_slab_middle_A": [{"S": 0.11}, {"S": 0.04}]}, "structure": {"cell": {"a": 15.302, "b": 3.91, "c": 11.586, "beta": 124.03}, "sites": [["Sb", "4i", 0.1174, 0, 0.4148], ["Sb", "4i", 0.1868, 0, 0.0783], ["S", "4i", 0.168, 0, 0.8527], ["S", "4i", 0.2874, 0, 0.6442], ["S", "4i", 0.4187, 0, 0.4486], ["S", "4i", 0.4686, 0, 0.0597]], "relaxed_in": "r²SCAN+rVV10", "starting_structure": "a calculated one from the Open Quantum Materials Database", "slab": {"atoms": 36, "thickness_A": 28.8, "surface_cell": {"a": 3.91, "b": 7.9, "gamma": 104.3}}}, "ground_state": {"method": "r²SCAN+rVV10", "program": "dft", "energy_above_hull_meV_per_atom": 7, "magnetic_order": "none"}, "run_times": {"this_property": ["The learned potential PET-OMat, first guess at the structure, which DFT may not use (12 atoms): 11 s on 4 vCPUs (AMD EPYC).", "The learned potential PET-OMat, screening and relaxations of candidate slabs, 3 runs (at most 128 atoms): from 81 s (1 face) to 5.3 min (17 faces) on 16 vCPUs (AMD EPYC), summing to 8.6 min.", "r²SCAN+rVV10 single point, 9 runs (cell with vacuum): from 12 s (48 atoms, 4 k-points) to 29 s (72 atoms, 9 k-points) on 16 vCPUs (AMD EPYC), summing to 2.8 min.", "r²SCAN+rVV10 single point, 4 runs: from 9 s (12 atoms, 63 k-points) to 24 s (24 atoms, 8 k-points, cell with vacuum) on 4 vCPUs, summing to 54 s.", "r²SCAN+rVV10 relaxation in a fixed cell (24 atoms, 15 k-points, cell with vacuum, 6 steps): 75 s on 4 vCPUs (Intel Xeon 6975P-C).", "r²SCAN+rVV10 relaxation in a fixed cell, 5 runs (cell with vacuum): from 27 s (36 atoms, 15 k-points, 4 steps) to 57 s (72 atoms, 6 k-points, 8 steps) on 16 vCPUs (AMD EPYC), summing to 3.5 min.", "r²SCAN+rVV10 single point with band energies, 3 runs (cell with vacuum): from 42 s (36 atoms, 18 k-points, bands at 35 k-points) to 79 s (72 atoms, 9 k-points, bands at 14 k-points) on 16 vCPUs, summing to 3.2 min.", "r²SCAN+rVV10 single point with band energies, 2 runs (12 atoms, bands at 1 k-point): 10 s (36 k-points) and 12 s (54 k-points) on 4 vCPUs (AMD EPYC).", "HSE06 single point with band energies (12 atoms, 54 k-points, bands at 5 k-points): 48 s on 16 vCPUs (Intel Xeon).", "HSE06 single point, 3 runs (cell with vacuum): from 36 s (24 atoms, 8 k-points) to 98 s (48 atoms, 4 k-points) on 16 vCPUs (AMD EPYC), summing to 3.4 min.", "Together these used 6.1 vCPU-hours.", "These runs were for 3 cuts of its faces together."]}}